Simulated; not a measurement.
{"formula": "Sr6NbO8", "space_group": "Fm-3m", "property": "a calculation that gave no result", "of": {"calculation": "magnetocrystalline anisotropy", "settings": {"functional": "r2SCAN", "self-consistent": false}}, "method": {"name": "magnetocrystalline anisotropy, for the crystal as relaxed in r²SCAN", "program": "dft"}, "notes": ["The remaining notes are on the crystal's structure and ground state.", "r²SCAN can choose the wrong magnetic order, or give one to a crystal that really has none."], "caution": "The crystal's structure or ground state is in some doubt; see the notes after the results.", "structure": {"cell": {"a": 10.1}, "sites": [["Sr", "24d", 0, 0.25, 0.25], ["Nb", "4a", 0, 0, 0], ["O", "8c", 0.25, 0.25, 0.25], ["O", "24e", 0.2092, 0, 0]], "relaxed_in": "r²SCAN", "starting_structure": "a calculated one from the Alexandria database"}, "ground_state": {"method": "r²SCAN", "program": "dft", "energy_above_hull_meV_per_atom": 65, "magnetic_order": "antiferromagnetic"}, "notes_on_the_results": {"notes": ["The anisotropy is not settled, since the spins' response to spin–orbit coupling could not be solved in second variation. Self-consistent runs, which don't need that response, weren't made.", "The remaining notes are on the crystal's structure and ground state.", "A distortion to a lower symmetry strains the crystal by up to 0.6% and shifts atoms by up to 0.07 Å, which is averaged out in the structure that is given.", "Without a U, the gap in r²SCAN of a compound with moments on an open d shell can be several times too narrow."]}, "run_times": {"this_calculation": ["r²SCAN single point with force-theorem magnetic anisotropy, stopped by an error (30 atoms, 32 k-points, spin-polarised): 72 s on 16 vCPUs (AMD EPYC).", "r²SCAN single point (30 atoms, 32 k-points, spin-polarised): 46 s on 16 vCPUs (AMD EPYC).", "pymatgen, Ewald sums of magnetic dipoles: 1 s on 4 vCPUs (Intel Xeon).", "Together these used 32 vCPU-minutes."]}}